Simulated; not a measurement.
{"formula": "Bi3Mn4O12(NO3)", "space_group": "P312", "property": "electronic permittivity and Born charges", "method": {"name": "HSE06 perturbation theory, with the ions held, on the structure from r²SCAN+U+rVV10 (U = 1.7 eV on Mn), in its magnetic order and averaged over that order's domains", "program": "dft", "known_error": "In our tests of HSE06 on 15 magnetic insulators, beside four in which it gave no value or didn't finish, the electronic permittivity was typically 6% from the measured one, and no crystal's mean error was much over 10%, except in two compounds of Eu, whose values were 20 and 51% too high, but no tested crystal was made of layers or chains."}, "notes": ["The indices and the reflectance, at normal incidence, hold well below the gap and above the vibrations, and the polarisability is by Clausius and Mossotti's relation. A single permittivity is a mean over directions, and the single index and the reflectance follow from the mean electronic permittivity. The principal indices are listed lowest first, and the birefringence is their spread.", "Tensors have x along a and y in the plane of a and b, and a Born tensor is that of the atom at its site's listed position, with a row for each direction of the field. An element's sites are numbered in the structure's order.", "The structure's stability wasn't tested in HSE06.", "The values leave out spin–orbit coupling.", "The remaining notes are on the crystal's structure and ground state.", "In our tests on oxides, the gap in r²SCAN with a U missed measured ones by 0.5 eV on average, and was about as often too wide as too narrow.", "With spin–orbit coupling a gap in r²SCAN+U+rVV10 is usually too narrow, so it needn't be nearer the real one than the gap without.", "r²SCAN+U+rVV10 can choose the wrong magnetic order, or give one to a crystal that really has none."], "caution": "Some of these results are doubtful; see the notes after them.", "structure": {"cell": {"a": 4.961, "c": 13.038}, "sites": [["Bi", "1a", 0, 0, 0], ["Bi", "2g", 0, 0, 0.3565], ["Mn", "2h", "1/3", "2/3", 0.1862], ["Mn", "2i", "2/3", "1/3", 0.1866], ["N", "1d", "1/3", "2/3", 0.5], ["O", "3k", 0.4792, 0.5208, 0.5], ["O", "6l", 0.0008, 0.3634, 0.7297], ["O", "6l", 0.3763, 0.0003, 0.1093]], "relaxed_in": "r²SCAN+U+rVV10 (U = 1.7 eV on Mn)", "starting_structure": "a calculated one from the Materials Project"}, "values": {"electronic_permittivity": 5.56, "refractive_index": 2.36, "principal_refractive_indices": [2.154, 2.454, 2.454], "birefringence": 0.3, "reflectance_below_the_gap": 0.164, "electronic_polarisability_Å3_per_formula_unit": 40.0, "electronic_permittivity_tensor": [[6.02, 0, 0], [0, 6.02, 0], [0, 0, 4.64]], "born_charges_e": [{"site": "Bi1", "mean": 5.14, "tensor": [[5.03, 0, 0], [0, 5.03, 0], [0, 0, 5.35]]}, {"site": "Bi2", "mean": 4.31, "tensor": [[4.16, 0.02, 0], [-0.02, 4.16, 0], [0, 0, 4.61]]}, {"site": "Mn1", "mean": 4.18, "tensor": [[5.09, 0.38, 0], [-0.38, 5.09, 0], [0, 0, 2.35]]}, {"site": "Mn2", "mean": 4.23, "tensor": [[5.17, -0.33, 0], [0.33, 5.17, 0], [0, 0, 2.35]]}, {"site": "N", "mean": 1.84, "tensor": [[2.71, 0, 0], [0, 2.71, 0], [0, 0, 0.1]]}, {"site": "O1", "mean": -1.35, "tensor": [[-1.66, 0.29, 0.07], [0.29, -1.33, 0.11], [0.01, 0.02, -1.06]]}, {"site": "O2", "mean": -2.42, "tensor": [[-2.68, -0.01, 0.91], [-0.03, -2.7, -1.42], [0.62, -1.04, -1.89]]}, {"site": "O3", "mean": -2.3, "tensor": [[-2.17, -0.01, -1.47], [0, -3.14, 0], [-1.05, 0, -1.6]]}]}, "ground_state": {"method": "r²SCAN+U+rVV10", "program": "dft", "energy_above_hull_meV_per_atom": 0, "magnetic_order": "antiferromagnetic"}, "notes_on_the_results": {"notes": ["The field's k-mesh was a little too coarse. So HSE06's response is corrected by half of the change that PBEsol+U shows from that mesh to a converged one, since HSE06's electronic permittivity changed by about that share in our tests. Uncorrected, the mean electronic permittivity is 5.51.", "The remaining notes are on the crystal's structure and ground state.", "The crystal's relaxation began in space group P3 with 23 atoms in the primitive cell, and ended within 0.03 Å of the higher symmetry of space group P312.", "The ground state's band edges weren't searched for again with spin–orbit coupling, so its gap with that may be too wide."]}, "run_times": {"this_property": ["HSE06 single point (46 atoms, 12 k-points, spin-polarised): 2.2 min on 16 vCPUs (AMD EPYC).", "HSE06 DFPT permittivity and Born charges with their ground state (46 atoms, 12 k-points, spin-polarised): 1.8 h on 32 vCPUs (AMD EPYC).", "PBEsol+U single point, 2 runs (46 atoms, spin-polarised): 21 s (20 k-points) and 84 s (96 k-points) on 16 vCPUs (AMD EPYC).", "PBEsol+U single point with band energies, 2 runs (46 atoms, 96 k-points, spin-polarised): 3.0 min (bands at 24 k-points) and 4.0 min (bands at 107 k-points) on 16 vCPUs (AMD EPYC).", "PBEsol+U DFPT permittivity and Born charges with their ground state (46 atoms, 12 k-points, spin-polarised): 10 min on 16 vCPUs (AMD EPYC).", "PBEsol+U DFPT permittivity and Born charges with their ground state (46 atoms, 48 k-points, 192-point k-mesh for the field's response in a reduced basis, spin-polarised): 41 min on 32 vCPUs (Intel Xeon).", "Together these used 87 vCPU-hours."]}}